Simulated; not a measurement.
{"formula": "Y5GaSi2", "space_group": "I4/mcm", "property": "electric field gradients and quadrupole couplings", "method": {"name": "r²SCAN", "program": "dft", "known_error": "In our tests on 74 crystals, none a known magnet or with a U, 83 quadrupole couplings lay typically 10% from the measured ones, but small ones can be far off, and in four salts with nearly degenerate d orbitals Fe's Mössbauer splittings were mostly 1.6 to 3 times too large."}, "notes": ["The gradients are for atoms at rest. Vzz is the tensor's principal value of largest size. A coupling is the size of eQVzz/h, for the isotope's tabulated quadrupole moment Q (Stone, IAEA, INDC(NDS)-0833, 2021). A site's number counts its element's sites in the structure's order.", "The gradients are those of the magnetic state, whose order, uneven filling of the orbitals or slight distortion can give a site a gradient or an asymmetry that the structure's symmetry forbids. Where it makes a site's atoms differ, the largest is given. An NQR line leaves out the hyperfine field of that order, which would split it."], "caution": "Some of these results are doubtful; see the notes after them.", "structure": {"cell": {"a": 7.606, "c": 13.775}, "sites": [["Y", "4c", 0, 0, 0], ["Y", "16l", 0.1701, 0.6701, 0.1425], ["Ga", "4a", 0, 0, 0.25], ["Si", "8h", 0.374, 0.874, 0]], "relaxed_in": "r²SCAN", "starting_structure": "a calculated one from the Alexandria database"}, "values": {"sites": {"Y1": {"Vzz_1e21_V_per_m2": 10.8, "asymmetry": 0.0}, "Y2": {"Vzz_1e21_V_per_m2": 1.06, "asymmetry": 0.39}, "Ga": {"Vzz_1e21_V_per_m2": 0.67, "asymmetry": 0.0, "Vzz_axis": "along c (towards a neighbouring Y)", "isotope": "69Ga", "quadrupole_coupling_size_MHz": 2.75, "highest_NQR_line_MHz": 1.38}, "Si": {"Vzz_1e21_V_per_m2": 2.95, "asymmetry": 0.35}}}, "ground_state": {"method": "r²SCAN", "program": "dft", "energy_above_hull_meV_per_atom": 23, "magnetic_order": "ferromagnetic", "kind_of_order_is_decided_in_this_method": false}, "notes_on_the_results": {"notes": ["By Löwdin's projections, Ga's p orbital along the axis of Vzz holds 0.97 electrons, and the two across it 0.98 each on average. These counts move charge from anions to cations, so they compare only between sites with like neighbours, and to about 0.03 electron. In our tests an imbalance of under 0.2 electron followed the gradient poorly.", "At Y1, Y2 and Si, a coarser mesh of k-points may change the gradient by up to a quarter, or by 0.04 × 10²¹ V/m² where it is small.", "The remaining notes are on the crystal's structure and ground state.", "The magnetic order is undecided, since the lowest states are too close to rank with confidence. DFT often gives a metal weak moments that the real one lacks, so this one's may not be real."]}, "run_times": {"this_property": ["r²SCAN single point with electric field gradients, 2 runs (16 atoms, spin-polarised): 34 s (245 k-points) and 63 s (600 k-points) on 16 vCPUs (AMD EPYC).", "r²SCAN single point (16 atoms, 245 k-points, spin-polarised): 39 s on 16 vCPUs (AMD EPYC).", "Together these used 36 vCPU-minutes."]}}